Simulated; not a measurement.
{"formula": "YbPdTl", "space_group": "P-62m", "property": "relaxed structure and formation energy", "method": {"name": "r²SCAN", "program": "our DFT code", "known_error": "On alloys and other crystals with few anions or none in our tests, it missed measured formation enthalpies by 0.05 eV per atom and volumes by 1.5% on average."}, "notes": ["A learned potential took the relaxation's first steps, and DFT finished it. No distortion of lower symmetry was looked for, except any that an order of spins or orbitals brings, so the crystal may be unstable against one.", "The values with spin–orbit coupling rest on a further run, with no atom moved. All the others leave it out. In our tests on six compounds, our DFT code and VASP differed by 0.01 eV per atom on average in the coupling's effect on the formation energy.", "The hull is built from a list of measured and predicted phases of these elements, in the same method. Most of those were relaxed by a learned potential and then loosely by DFT, which in a few left the potential's cell as it was.", "In our tests the cohesive energies of 22 transition metals missed by 0.4 eV per atom on average, and a compound carries its elements' errors in proportion.", "Without spin–orbit coupling, which lowers free atoms of Tl, Pb, Bi and Po, the cohesive energy is too high.", "The states at the Fermi level are averaged over about 0.1 eV.", "A label such as Pd1 counts that element's sites, in the structure's order.", "The formation energy is relative to fcc Yb, fcc Pd (ferromagnetic in r²SCAN, unlike the real metal; the moments lower that metal by about 10 meV per Pd atom) and hcp Tl.", "r²SCAN binds trivalent Yb too weakly, by about 0.6 eV for each Yb atom beyond its usual error, and divalent YbCl₂ by 0.4, in our tests against measurement. It also puts Yb's filled 4f levels too high, which narrows the gap of a compound of divalent Yb or closes it."], "caution": "Some of these results are doubtful; see the notes after them.", "values": {"formation_energy_eV_per_atom": -0.673, "energy_above_hull_meV_per_atom": 0, "cohesive_energy_eV_per_atom": 3.41, "band_gap_eV": 0.0, "states_at_fermi_level_per_eV_per_atom": 0.82, "unenhanced_sommerfeld_coefficient_mJ_per_K2_per_mol_of_atoms": 1.94, "density_g_per_cm3": 11.98, "volume_Å3_per_atom": 22.35, "magnetic_order": "none", "formation_energy_with_spin_orbit_eV_per_atom": -0.71, "band_gap_with_spin_orbit_eV": 0.0, "states_at_fermi_level_with_spin_orbit_per_eV_per_atom": 1.55, "dimensions_of_bonding": 3, "is_polar": false, "nearest_neighbours_Å": {"Pd–Tl": 2.83, "Yb–Pd": 3.06}, "neighbours": {"Yb": "5 Pd (4 at 3.06 and 1 at 3.10 Å) and 6 Tl (2 at 3.22 and 4 at 3.35 Å)", "Pd1": "6 Tl at 2.83 Å and 3 Yb at 3.10 Å", "Pd2": "3 Tl at 2.87 Å and 6 Yb at 3.06 Å", "Tl": "4 Pd (2 at 2.83 and 2 at 2.87 Å) and 6 Yb (2 at 3.22 and 4 at 3.35 Å)"}, "shortest_distances_of_other_pairs_Å": {"Tl–Tl": 3.59, "Yb–Yb": 3.87, "Pd–Pd": 3.87}, "lowest_mixture_of_other_formulas": [{"formula": "Yb2Pd2Tl", "space_group": "P4/mbm", "share_of_atoms": 0.833, "formation_energy_eV_per_atom": -0.751, "structure_is_by_analogy": true}, {"formula": "Tl", "share_of_atoms": 0.167}], "energy_above_that_mixture_meV_per_atom": -47}, "measured": ["Measured at an unlisted temperature: a = 7.719 Å and c = 3.899 Å (Zeitschrift für Metallkunde 65, 40, 1974; COD 1523615). The relaxed volume is 0.1% smaller. In the measured cell, the relaxed fractional coordinates put every atom within 0.18 Å of its measured place. One Tl atom's 2 nearest Tl in the measured crystal lie at a mean of 3.28 Å, and in the relaxed one the same atoms lie at a mean of 3.59 Å. One Pd atom's 6 nearest Tl in the measured crystal lie at a mean of 2.72 Å, and in the relaxed one the same atoms lie at a mean of 2.83 Å. Either the calculation or the measurement may be at fault, since published coordinates are often much less sure than the cell.", "Measured: volume 22.35 Å³/atom (diffraction)."], "structure": {"cell": {"a": 7.75, "c": 3.866}, "sites": [["Yb", "3f", 0.4004, 0, 0], ["Pd", "1a", 0, 0, 0], ["Pd", "2d", "1/3", "2/3", 0.5], ["Tl", "3g", 0.7325, 0, 0.5]], "relaxed_in": "r²SCAN", "before_relaxation": {"source": "a measured one from the Crystallography Open Database", "space_group": "P-62m", "cell": {"a": 7.719, "c": 3.899}, "sites": [["Yb", "3f", 0.415, 0, 0], ["Pd", "1a", 0, 0, 0], ["Pd", "2d", "1/3", "2/3", 0.5], ["Tl", "3g", 0.755, 0, 0.5]]}}, "notes_on_the_results": {"notes": ["Learned potentials relaxed some other structures of this formula and put them higher, and DFT didn't calculate them, so one may still be lower. The nearest is in space group Pnma, and is estimated to lie about 25 meV per atom higher.", "The relaxed crystal is itself among the listed phases, one from the Materials Project, and the Materials Project or the COD lists a sample in its space group.", "No lower state came from starting with parallel or opposed spins.", "Spin–orbit coupling's change in the states at the Fermi level is so large that it may come from a sharp peak in the density of states, and is then unreliable."]}, "run_times": {"relaxation_and_ground_state": ["Our DFT code, r²SCAN single point, 10 runs (9 atoms): from 20 s (225 k-points, light settings) to 4.4 min (225 k-points, spin-polarised, light settings) on 4 vCPUs (AMD EPYC), summing to 13 min.", "Our DFT code, r²SCAN single point, 4 runs (18 atoms, spin-polarised, light settings): from 48 s (5×5×5 k-mesh) to 6.6 min (180 k-points) on 16 vCPUs, summing to 11 min.", "Our DFT code, r²SCAN relaxation, 2 runs (9 atoms): 2.0 min (250 k-points, 4 steps) and 3.4 min (225 k-points, 8 steps) on 4 vCPUs (AMD EPYC).", "Our DFT code, r²SCAN relaxation (9 atoms, 637 k-points, 5 steps): 71 s on 16 vCPUs (AMD EPYC).", "Our DFT code, r²SCAN single point with band energies (9 atoms, 250 k-points, bands at 128 k-points): 29 s on 16 vCPUs (AMD EPYC).", "Our DFT code, r²SCAN single point with density of states (9 atoms, 128 k-points, 1,024-point k-mesh for the density of states): 45 s on 4 vCPUs (AMD EPYC).", "Our DFT code, r²SCAN+SOC single point with density of states (9 atoms, 128 k-points, 1,024-point k-mesh for the density of states): 2.2 min on 16 vCPUs (AMD EPYC).", "Together these used 5.3 vCPU-hours."]}}